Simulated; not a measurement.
{"formula": "Y6Ni2Sb", "space_group": "Immm", "property": "electric field gradients and quadrupole couplings", "method": {"name": "r²SCAN", "program": "our DFT code", "known_error": "In our tests on 74 crystals, 83 quadrupole couplings of various elements lay typically 10% from the measured ones, and within 25% four times in five, though small ones can be far off."}, "notes": ["The gradients are for atoms at rest. Vzz is the tensor's principal value of largest size. A coupling is the size of eQVzz/h, for the isotope's tabulated quadrupole moment Q (Stone, IAEA, INDC(NDS)-0833, 2021). A site's number counts its element's sites in the structure's order.", "Spin–orbit coupling is left out, which can move the gradients at and beside Sb. In our tests it moved some heavy elements' by next to nothing, and Bi's in Bi₂Se₃ by over half."], "caution": "Some of these results are doubtful; see the notes after them.", "values": {"sites": {"Y1": {"Vzz_1e21_V_per_m2": -4.64, "asymmetry": 0.16}, "Y2": {"Vzz_1e21_V_per_m2": 1.54, "asymmetry": 0.03}, "Y3": {"Vzz_1e21_V_per_m2": -9.88, "asymmetry": 0.84}, "Ni1": {"Vzz_1e21_V_per_m2": 6.07, "asymmetry": 0.53, "isotope": "61Ni", "quadrupole_coupling_size_MHz": 23.8, "highest_NQR_line_MHz": 12.4}, "Ni2": {"Vzz_1e21_V_per_m2": -6.3, "asymmetry": 0.95, "isotope": "61Ni", "quadrupole_coupling_size_MHz": 24.7, "highest_NQR_line_MHz": 14.1}, "Sb1": {"Vzz_1e21_V_per_m2": 7.68, "asymmetry": 0.82, "Vzz_axis": "along b", "isotope": "121Sb", "quadrupole_coupling_size_MHz": 101, "highest_NQR_line_MHz": 27.5}, "Sb2": {"Vzz_1e21_V_per_m2": 9.11, "asymmetry": 0.33, "Vzz_axis": "along a", "isotope": "121Sb", "quadrupole_coupling_size_MHz": 120, "highest_NQR_line_MHz": 35.1}}}, "structure": {"cell": {"a": 9.297, "b": 9.861, "c": 10.163}, "sites": [["Y", "8l", 0, 0.2943, 0.2243], ["Y", "8m", 0.189, 0, 0.1725], ["Y", "8n", 0.2966, 0.3202, 0], ["Ni", "4g", 0, 0.1432, 0], ["Ni", "4i", 0, 0, 0.3757], ["Sb", "2b", 0, 0.5, 0.5], ["Sb", "2d", 0.5, 0, 0.5]], "relaxed_in": "r²SCAN", "starting_structure": "a calculated one from the Alexandria database"}, "ground_state": {"method": "r²SCAN", "program": "our DFT code", "energy_above_hull_meV_per_atom": 63, "magnetic_order": "none"}, "notes_on_the_results": {"notes": ["By Löwdin's projections, Sb1's p orbital along the axis of Vzz holds 1.28 electrons, and the two across it 1.33 each on average; Sb2's p orbital along the axis of Vzz holds 1.25 electrons, and the two across it 1.30 each on average. These counts move charge from anions to cations, so they compare only between sites with like neighbours, and to about 0.03 electron. In our tests an imbalance of under 0.2 electron followed the gradient poorly.", "The gradient at Ni1 and Ni2 is less sure than the known error says. In our repeats of gradients over 0.3 × 10²¹ V/m² that passed our other checks, our DFT code's and VASP's sizes differed by over a quarter at 17 of 48 sites of Ni and 12 of 44 of Ir, against 4% of all others.", "At Y1, Y2, Y3, Ni1 and Ni2, a coarser mesh of k-points may change the gradient by up to a quarter, or by 0.04 × 10²¹ V/m² where it is small.", "Where the asymmetry is near 1, Vzz's sign and axis say little."]}, "run_times": {"this_property": ["Our DFT code, r²SCAN single point with electric field gradients, 2 runs (18 atoms): 19 s (192 k-points) and 54 s (500 k-points) on 16 vCPUs (AMD EPYC).", "Our DFT code, r²SCAN single point (18 atoms, 192 k-points): 20 s on 16 vCPUs (AMD EPYC).", "Together these used 25 vCPU-minutes."]}}